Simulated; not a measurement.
{"formula": "WCl3", "space_group": "P1", "property": "a calculation that gave no result", "of": {"calculation": "a fit to the energies of spin orders", "settings": {"transition": "Curie"}}, "method": {"name": "a fit to the energies of spin orders, for the crystal as relaxed in r²SCAN+U+rVV10 (U = 3 eV on W)", "program": "The DFT code for the ground state"}, "notes": ["The remaining notes are on the crystal's structure and ground state.", "Another structure of this formula may hold other molecules, as an isomer does, and then isn't a form of the same compound.", "The magnetic orders were compared without spin–orbit coupling, which is strong on W, and can change which is lowest.", "r²SCAN+U+rVV10 can choose the wrong magnetic order, or give one to a crystal that really has none.", "With a U, an order of the d orbitals can distort a crystal far more than it really does."], "caution": "Some of these results are doubtful; see the notes after them.", "structure": {"cell": {"a": 8.559, "b": 9.115, "c": 9.139, "alpha": 110.78, "beta": 108.31, "gamma": 107.91}, "sites": [["W", "1a", 0, 0, 0], ["W", "1a", 0.0461, 0.7204, 0.5332], ["W", "1a", 0.1936, 0.7728, 0.9102], ["W", "1a", 0.2856, 0.0974, 0.8578], ["W", "1a", 0.7646, 0.6262, 0.6714], ["W", "1a", 0.8642, 0.9548, 0.6257], ["Cl", "1a", 0.0667, 0.5657, 0.2779], ["Cl", "1a", 0.1312, 0.2196, 0.7077], ["Cl", "1a", 0.1881, 0.9204, 0.1853], ["Cl", "1a", 0.2296, 0.6006, 0.6622], ["Cl", "1a", 0.2783, 0.2735, 0.1198], ["Cl", "1a", 0.3324, 0.9644, 0.6084], ["Cl", "1a", 0.3673, 0.668, 0.0606], ["Cl", "1a", 0.4924, 0.3725, 0.5699], ["Cl", "1a", 0.4927, 0.0208, 0.0249], ["Cl", "1a", 0.5586, 0.3517, 0.9633], ["Cl", "1a", 0.5611, 0.7057, 0.5048], ["Cl", "1a", 0.6929, 0.0627, 0.4768], ["Cl", "1a", 0.7134, 0.755, 0.9189], ["Cl", "1a", 0.7667, 0.4461, 0.4079], ["Cl", "1a", 0.8212, 0.123, 0.8693], ["Cl", "1a", 0.864, 0.8038, 0.3484], ["Cl", "1a", 0.9234, 0.5072, 0.8225], ["Cl", "1a", 0.9761, 0.1508, 0.2535]], "relaxed_in": "r²SCAN+U+rVV10 (U = 3 eV on W)", "starting_structure": "a calculated one from the Materials Project"}, "ground_state": {"method": "r²SCAN+U+rVV10", "program": "dft", "energy_above_hull_meV_per_atom": 253, "magnetic_order": "ferrimagnetic"}, "notes_on_the_results": {"notes": ["Those differ slightly, which adds to the error of any difference between the runs, and can by itself fail a check.", "The calculation in r²SCAN+U+rVV10 (U = 3 eV on W) gave no ordering temperature. The couplings were to be fitted to the energies of collinear orders. 14 runs were made, in cells of up to 24 atoms, of which 5 are left out, for moments that changed their sizes or directions. The k-meshes have 27 points. That leaves too few to fix the couplings, so there are no values. Spins that turn over or change size with their order don't follow a Heisenberg model.", "The remaining notes are on the crystal's structure and ground state.", "The crystal's relaxation began in space group R-3 with 24 atoms in the primitive cell, and didn't keep that symmetry.", "The crystal lies 253 meV per atom above another structure of this formula, in space group R-3.", "Its opposed W moments are equal, as in an antiferromagnet, and it counts as ferrimagnetic only because no symmetry relates their sites.", "The gap in r²SCAN+U+rVV10 may be too narrow, but a U on Mo or W can also open a gap in a crystal that is really a metal.", "A U works against bonds between atoms of Mo or W, and favours moments in their place: in our tests with r²SCAN, it removed the pairs of MoO₂'s measured structure, and took the real La₂Mo₂O₇ from 9 to 67 meV per atom above the hull. Here such atoms have moments and lie near enough to bond, so those moments, the structure and any gap may be false, and the crystal may seem more stable than it is."]}, "run_times": {"this_calculation": ["r²SCAN+U+rVV10 single point, 13 runs (24 atoms, 3×3×3 k-mesh, spin-polarised): 31 s to 1.8 min each on 16 vCPUs, summing to 13 min.", "r²SCAN+U+rVV10 single point (24 atoms, 3×3×3 k-mesh, spin-polarised): 3.0 min on 16 vCPUs (Intel Xeon).", "Together these used 4.2 vCPU-hours."]}}